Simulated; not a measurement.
{"material": "amorphous As₂₃S₇₇", "nominal_atomic_percent": {"As": 23.0, "S": 77.0}, "how_its_cells_were_made": "A learned potential (a NEP) cooled 6 melts of about 100 atoms (starting temperature 1200 K) at 0.7 K/ps, under 0.3 GPa, and another, PET-MAD, annealed them. VASP, in r²SCAN+rVV10 without spin, then relaxed each glass's atoms and volume at 0 K. The melts were cooled under a load, which was chosen to bring six trial glasses near their measured densities. So fast a quench leaves more disorder than a real glass has, and the composition may really crystallise or unmix.", "cell": "Number 4 of 6. One cell's values scatter about the glass's.", "atoms_in_the_cell": {"As": 24, "S": 79}, "structure": {"method": "A learned potential's quench, last relaxed in r²SCAN+rVV10 by our DFT code.", "cubic_cell_side_angstrom": 13.976, "positions_angstrom": {"As": [[7.59, 13.73, 13.63], [0.76, 8.22, 10.26], [9.76, 5.19, 10.67], [1.09, 12.08, 6.16], [2.29, 12.62, 1.69], [12.76, 10.6, 11.09], [7.66, 6.96, 6.75], [5.96, 9.67, 9.21], [4.95, 2.05, 6.56], [5.23, 3.81, 12.51], [9.45, 11.67, 9.93], [12.2, 1.06, 13.04], [5.41, 5.04, 7.96], [4.14, 1.67, 1.26], [1.61, 1.51, 7.56], [10.51, 7.67, 3.63], [12.57, 6.08, 8.59], [13.63, 0.06, 9.98], [3.43, 6.29, 10.44], [4.78, 10.28, 1.64], [12.28, 1.61, 2.15], [10.95, 11.24, 3.52], [7.67, 10.14, 2.74], [9.13, 4.65, 3.6]], "S": [[13.18, 2.65, 0.36], [11.23, 10.93, 12.71], [6.81, 9.96, 0.64], [2.24, 8.37, 13.32], [12.03, 9.89, 2.01], [4.96, 0.21, 5.18], [11.63, 2.69, 7.0], [3.64, 3.59, 0.19], [10.81, 2.16, 10.19], [10.27, 12.54, 11.93], [7.61, 1.95, 0.29], [10.45, 4.45, 1.73], [3.72, 9.99, 9.58], [8.11, 1.83, 5.92], [5.53, 6.05, 12.78], [12.94, 8.42, 11.65], [12.43, 0.8, 7.01], [6.05, 5.64, 5.84], [6.94, 1.66, 7.61], [1.0, 5.63, 1.35], [5.42, 13.04, 13.45], [8.39, 6.82, 3.48], [10.04, 2.54, 8.34], [10.5, 8.62, 1.57], [6.32, 11.47, 7.87], [7.7, 0.77, 11.53], [0.06, 0.02, 12.21], [10.47, 6.76, 9.17], [4.15, 6.63, 2.18], [13.82, 5.77, 5.48], [13.51, 10.47, 5.6], [2.42, 5.85, 2.94], [9.79, 12.96, 6.29], [3.57, 6.37, 8.16], [7.57, 10.43, 6.56], [4.63, 8.42, 3.06], [12.2, 4.71, 2.81], [11.61, 13.64, 5.52], [3.75, 1.37, 8.34], [2.94, 10.91, 5.57], [1.53, 12.81, 9.48], [4.05, 9.16, 12.75], [8.65, 9.7, 10.7], [11.65, 3.93, 10.88], [7.02, 6.34, 8.88], [10.16, 9.58, 4.85], [6.01, 0.06, 10.61], [3.59, 10.73, 11.48], [1.18, 6.04, 10.73], [2.26, 8.98, 5.85], [3.44, 2.53, 3.27], [7.13, 3.81, 2.82], [0.08, 0.79, 3.49], [13.62, 8.04, 8.29], [6.74, 10.29, 11.24], [4.61, 0.39, 12.06], [2.19, 0.6, 0.62], [0.67, 9.1, 4.57], [7.1, 6.21, 0.14], [11.86, 13.75, 0.92], [13.2, 6.38, 1.93], [8.36, 13.91, 5.17], [0.36, 12.84, 3.01], [1.94, 3.6, 6.72], [0.61, 2.1, 9.51], [9.11, 11.83, 2.34], [7.6, 1.88, 2.42], [0.46, 3.82, 5.26], [3.17, 0.77, 4.29], [5.82, 11.34, 3.37], [10.17, 6.14, 12.7], [11.98, 5.94, 6.38], [0.71, 11.34, 8.3], [8.52, 7.29, 13.09], [6.45, 8.78, 6.03], [1.54, 9.44, 0.97], [1.05, 11.3, 0.23], [3.88, 4.06, 10.69], [11.34, 10.76, 9.22]]}}, "density": {"method": "The volume that VASP's r²SCAN+rVV10 gave after the learned potential's quench.", "known_error": "It was about 4% under the measured density in 32 chalcogenide glasses and films.", "g_per_cm3": 2.63}, "thermal_conductivity": {"method": "Calculated by the harmonic theory of Allen and Feldman, in r²SCAN+rVV10 without spin, by our plane-wave PAW DFT code. That relaxed the cell's atoms again at its volume, to 0.003 eV/Å, and found its force constants by perturbation theory, at 300 eV and Γ. They were interpolated to 4×4×4 wavevectors, with the long-ranged forces of the Born charges. A mode's diffusivity sums its couplings to the others by the heat flux, and we gave that sum's delta function a Gaussian's standard deviation of 0.56 meV, which is four spacings of the lower half of the modes. The modes have Bose–Einstein statistics, and the structure is frozen at every temperature. Anharmonicity, the long free paths of sound waves, any electrons' heat and a film's interfaces are left out.", "known_error": "It usually reads low, and it failed its check on changes. For about 35 chalcogenide glasses and films at room temperature, it gave a median of about 0.75 of the measured value, and 0.6 to 1.15 for eight in ten. Most bulk selenides read about 0.7, as did Ge₂Sb₂Te₅, the best-measured film, while one laboratory's films and two Te-rich glasses mostly read high. It followed the changes among bulk Ge–Ga–Se glasses, but among like tellurides it did worse than assuming none. Other temperatures are unchecked, and many such glasses soften or crystallise below 600 K.", "cautions": ["Some of these results are doubtful; see the notes after them."], "at_300_k_w_per_m_k": 0.172, "along_x_y_and_z_at_300_k_w_per_m_k": [0.205, 0.142, 0.168], "by_temperature_w_per_m_k": {"100 K": 0.15, "150 K": 0.161, "200 K": 0.167, "250 K": 0.17, "300 K": 0.172, "400 K": 0.174, "500 K": 0.175, "600 K": 0.175}, "notes_on_the_results": {"cautions": ["In this cell, some interpolated modes away from Γ are imaginary, and are left out."]}}, "dielectric_response": {"method": "Perturbation theory in r²SCAN+rVV10 by our DFT code, on one shifted k-point, with the ions' part from the harmonic modes at Γ. One soft mode can dominate that part in a cell.", "known_error": "These weren't checked against measurements, and defect levels in a quenched cell's gap can inflate them. In 99 chalcogenide cells the electronic constant was a median 6% above that of a method in VASP, and the static one 9%.", "electronic_dielectric_constant": 5.39, "static_dielectric_constant": 6.69, "mean_born_charges_e": {"As": 1.81, "S": -0.55}}, "run_times": ["r²SCAN+rVV10 relaxation, perturbation theory with a field and Allen–Feldman sums in our DFT code (103 atoms): 627 s on 16 vCPUs (AMD EPYC)."]}